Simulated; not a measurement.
{"formula": "ZnBeSe2", "space_group": "I-42d", "property": "point defect", "of": {"defect": "Se vacancy"}, "method": {"name": "r²SCAN supercell at one k-point, searched from several starting structures in PBEsol, corrected for its size, and set against HSE06's band edges", "program": "VASP 6.6.1, with our DFT code for the band edges and the permittivity, and pydefect 0.10.1 for the correction", "known_error": "Seven anion vacancies' levels were 0.6 eV from measured ones on average; formation energies were 0.5 eV off for Schottky and Frenkel pairs, nearly all in halides, and a like calculation of neutral oxygen vacancies was 0.8 eV off."}, "notes": ["Charges from +2 to −4 were calculated, in a supercell of 48 atoms whose images lie 10.1 Å apart. There, at one mean-value k-point, away from Γ, VASP relaxed 20 defect structures with PBEsol, and then, with r²SCAN, the best at each charge that the defect held. A relaxation stops, often at its first step in the second functional, once it is predicted to gain under 4 meV more in the first or 8 meV in the second, and that gain is counted. One that runs out of steps may have up to 50 meV left. The size correction (after Kumagai and Oba) uses a static permittivity of 8.6 to 8.7 by axis.", "The remaining notes are on the crystal's structure and ground state.", "The gap in r²SCAN is typically 20 to 30% too narrow, by our tests."], "caution": "Some of these results are doubtful; see the notes after them.", "structure": {"cell": {"a": 5.434, "c": 10.711}, "sites": [["Zn", "4a", 0, 0, 0], ["Be", "4b", 0, 0, 0.5], ["Se", "8d", 0.2815, 0.25, 0.125]], "relaxed_in": "r²SCAN", "starting_structure": "a calculated one, made by putting other elements into a structure from the Materials Project or the Crystallography Open Database and relaxing it with the learned potential PET-OMat"}, "values": {"host_band_gap_eV": 3.61, "stable_charges": [2, 0, -2], "further_charges_may_be_stable": true, "transition_levels": [{"charges": "+2/0", "above_valence_band_eV": 1.31, "below_conduction_band_eV": 2.3}, {"charges": "0/-2", "above_valence_band_eV": 2.96, "below_conduction_band_eV": 0.65}], "formation_energy_with_fermi_level_at_valence_band_top_eV": {"+2": -0.45, "+1": 1.21, "0": 2.16, "-1": 5.21, "-2": 8.09, "-3": 11.94}, "formation_energy_with_fermi_level_in_mid_gap_eV": 2.16, "growth_for_these_energies": {"favours_the_defect": "most", "chemical_potentials_from_elements_at_0_K_eV": {"Se": -1.7}, "in_equilibrium_with": ["the phases into which the crystal would decompose, in its place", "elemental Zn", "solid ZnSe from the Materials Project"]}, "opposite_growth": {"chemical_potentials_from_elements_at_0_K_eV": {"Se": 0.0}, "in_equilibrium_with": ["the phases into which the crystal would decompose, in its place", "elemental Se"], "adds_to_formation_energy_eV": 1.7}, "capture_of_a_carrier": {"charge_before": 2, "captures": "electron", "zero_phonon_line_eV": 1.95, "relaxation_energy_eV": 0.79, "mean_phonon_energy_meV": 19, "huang_rhys_factor": 41.9, "classical_barrier_to_nonradiative_capture_eV": 0.42, "emission_peak_if_radiative_eV": 1.16, "emission_width_at_300_K_eV": 0.49}}, "ground_state": {"method": "r²SCAN", "program": "our DFT code", "energy_above_hull_meV_per_atom": 10, "magnetic_order": "none"}, "notes_on_the_results": {"notes": ["Aligned by the mean electrostatic potential, HSE06's valence-band top lies 0.34 eV below r²SCAN's, and its conduction-band bottom 0.11 eV above r²SCAN's, whose gap is 3.16 eV with the supercell's settings. Unless it is said below, a deep level stays put while those edges move, so its depth changes by that edge's shift.", "The level (+2/0) takes more than one electron at once (negative U), and there the charge +1 lies 0.35 eV higher. The level (0/−2) takes more than one electron at once, but there the charge −1 lies 0.09 eV higher, so near that a negative U isn't shown.", "At a charge of +2, its 2 nearest Be (at first 2.25 Å away) move about 0.55 Å outwards, and its 2 nearest Zn (at first 2.45 Å away) move about 0.55 Å outwards. At a charge of 0, its 2 nearest Be (at first 2.25 Å away) move about 0.35 Å outwards, and its 2 nearest Zn (at first 2.45 Å away) move about 0.65 Å inwards. At a charge of −2, one Zn atom nearby moves 1.8 Å towards the site, and then has 1 Be at 2.25 Å and 1 Zn at 2.56 Å, while one other Zn atom moves 1.1 Å.", "These energies put the crystal 10 meV per atom above its competing phases of other formulas, which is within the functional's error, so it is taken as level with them, which narrows the chemical potentials' range or fixes them.", "At a charge of +2 the defect can capture an electron from the conduction-band bottom, which frees 1.95 eV. The atoms then move, by 7.7 amu^½ Å in mass-weighted distance, and give 0.79 eV to phonons, so the emission peaks at 1.16 eV. Of that relaxation, 0.08 eV is the correction for the cell's size, mostly for the ions' polarisation beyond it. The motion and its forces are only those within the cell. By the forces that set off that motion, the phonons' mean energy is 19 meV, and so the Huang–Rhys factor is 42. That makes the band 0.29 eV wide at half its height in the cold, and 0.49 eV at 300 K. The two states' parabolas cross 0.42 eV up, which is the classical barrier to capture without light. Any error in HSE06's gap passes into these energies. This capture is at the level (+2/+1), 1.66 eV above the valence-band top and 1.95 eV below the conduction-band bottom. That isn't among the levels above, since the state at a charge of +1 misses being stable by 0.35 eV where it comes nearest. In that state, with one unpaired electron and 47% of the atoms' spin on two Zn, its 2 nearest Be (at first 2.25 Å away) move about 0.45 Å outwards, and its 2 nearest Zn (at first 2.45 Å away) move about 0.1 Å inwards. Stiff modes rule the phonons' mean energy, so the Huang–Rhys factor is a lower bound. In our tests in GaN, this method's emission peaks were 0.15 to 0.9 eV too low.", "With the Fermi level at the conduction-band bottom, Zn on Se's site and a distant vacancy of Zn together cost 0.9 eV less, so there this vacancy may turn into such a pair.", "With the Fermi level at the valence-band top, the formation energy is 16.45 eV at a charge of −4. By these runs that charge is never stable, and in a larger cell the defect may not keep it.", "With the Fermi level less than 0.23 eV above the valence-band top its energy is below zero, so it would form until it had pushed the Fermi level back.", "The size correction reaches 2.6 eV, so the energy at a charge of −3 is less sure. Only the nearest neighbours are listed, so longer bonds may be left out. HSE06 often makes so wide a gap too narrow, by a few tenths of an eV or, in the widest, by over 2 eV, so levels may lie further from one edge or both than is given, and one just inside the true gap may be missed. The edges' error also passes into the formation energies of charged states, and of those with a shallow or localised carrier."]}, "run_times": {"this_property": ["Our DFT code, r²SCAN single point (8 atoms, 75 k-points): 7 s on 4 vCPUs (AMD EPYC).", "Our DFT code, HSE06 single point with band energies (8 atoms, 32 k-points, bands at 1 k-point): 26 s on 16 vCPUs (AMD EPYC).", "Our DFT code, r²SCAN single point with band energies (8 atoms, 147 k-points, bands at 4 k-points): 8 s on 4 vCPUs (AMD EPYC).", "Our DFT code, r²SCAN DFPT Γ-point phonons, permittivity and Born charges with their ground state (8 atoms, 75 k-points, further k-points of its own for the field's response): 17 s on 16 vCPUs (AMD EPYC).", "pydefect, finite-size charge corrections, 24 runs: 2 to 3 s each on 4 vCPUs, summing to 59 s.", "Its runs, timed or not, include those on the perfect crystal, and any on an element, but not those behind its hull of competing phases."]}}